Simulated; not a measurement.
{"formula": "Cu2GaAlTe4", "space_group": "I-42m", "property": "Pockels effect", "method": {"name": "r²SCAN perturbation theory for χ⁽²⁾, the Raman tensors and the Born charges, and r²SCAN+rVV10 finite displacements for the vibrations at Γ, in a clamped cell at 0 K and at low optical frequency", "program": "The DFT code, with our own scripts for combining those by Veithen, Gonze and Ghosez's formula", "known_error": "The error of these figures isn't known, since our tests against measurement counted no such run."}, "notes": ["Copper's filled 3d levels lie too high in r²SCAN, which often makes the gap far too narrow, so the electrons' response may be several times too large.", "The values leave out spin–orbit coupling.", "The remaining notes are on the crystal's structure and ground state.", "r²SCAN+rVV10 puts Cu's and Ag's filled d levels too high, so such a compound's gap is typically 0.6 to 1.1 eV too narrow, and can close.", "With spin–orbit coupling a gap in r²SCAN+rVV10 is usually too narrow, so it needn't be nearer the real one than the gap without."], "caution": "Some of these results are doubtful; see the notes after them.", "values": {"largest_r_pm_per_V": null, "largest_n3r_pm_per_V": null, "largest_n3r_over_the_permittivity_along_the_field_pm_per_V": null}, "structure": {"cell": {"a": 5.981, "c": 12.055}, "sites": [["Cu", "4d", 0, 0.5, 0.25], ["Ga", "2a", 0, 0, 0], ["Al", "2b", 0, 0, 0.5], ["Te", "8i", 0.2496, 0.2496, 0.3683]], "relaxed_in": "r²SCAN+rVV10", "starting_structure": "a calculated one from the Alexandria database"}, "ground_state": {"method": "r²SCAN+rVV10", "program": "dft", "energy_above_hull_meV_per_atom": 9, "magnetic_order": "none"}, "notes_on_the_results": {"notes": ["This run failed a check, so its figures are only in these notes, as calculated, and aren't given as values. In r²SCAN+rVV10 the least direct gap is only 0.63 eV, under our limit of 0.7 eV, below which a response of third order depends strongly on the gap, and may not be converged.", "The electrons' response keeps r²SCAN's own gap, which is about 0.5 eV on its k-mesh, though a mesh can miss the band edges. The cell is clamped, as above its acoustic resonances, so the part that a piezoelectric strain adds is left out.", "r in pm/V, with its electrons' and its ions' parts in brackets, and x, y and z along a, b and c: r₆₃ = +6.10 (+6.43, −0.33), r₄₁ = +5.82 (+6.02, −0.20), and symmetry gives the rest.", "The largest coefficient for any polarisation of the light and direction of the field is 6.83 pm/V, for light polarised at θ = 56° from z and φ = 45° from x, and a field at θ = 52° from z and φ = 45° from x. The clamped permittivity along that field is 11.8.", "Of that coefficient, taken as positive, the electrons give +7.12 pm/V and the ions −0.28. The ions' largest parts come from the vibrations at 194 cm⁻¹ (−0.37 pm/V, with its kinetic energy 63% on Ga and 35% on Te), 292 cm⁻¹ (−0.31 pm/V, with 88% on Al and 12% on Te) and 179 cm⁻¹ (+0.26 pm/V, with 60% on Cu and 40% on Te).", "The electrons' refractive index n at low frequency is 3.153 for light polarised across c and 3.258 along it. A field E changes the refractive index n by −n³rE/2.", "The product n³r reaches 221 pm/V, for about the same light and field as r.", "The ratio of n³r to the clamped permittivity along the field reaches 18.6 pm/V, for about the same light and field as r."]}, "run_times": {"this_property": ["r²SCAN DFPT Raman tensors and χ⁽²⁾ with their ground state (8 atoms, 4×4×4 k-mesh, 7×7×7 k-mesh for the density and further k-points of its own for the field's response): 13 min on 16 vCPUs (AMD EPYC).", "r²SCAN+rVV10 finite-difference Γ-point phonons with their ground state (8 atoms, 200 k-points): 80 s on 16 vCPUs (AMD EPYC).", "r²SCAN DFPT permittivity and Born charges with their ground state (8 atoms, 200 k-points, further k-points of its own for the field's response): 47 s on 16 vCPUs (AMD EPYC).", "Together these used 4.0 vCPU-hours."]}}